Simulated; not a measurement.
{"formula": "Ti6Ni7Ga16", "space_group": "Fm-3m", "property": "electron–phonon coupling and superconductivity", "method": {"name": "Harmonic phonons and their coupling to the electrons by linear response in r²SCAN, without spin–orbit coupling, and then the isotropic Eliashberg equations, with an assumed μ* of 0.13, the conventional value (arXiv:cond-mat/9604124), which we take at the phonons' root mean square energy", "program": "dft", "known_error": "In our tests on 39 superconductors it gave 0.3 to 5.5 times the measured transition temperature, and typically 1.3 times, on 20 its λ was typically 1.5 times the value inferred from experiment, and a few metals that hardly superconduct, or don't, got transitions of up to 12 K."}, "notes": ["The mesh of phonons stands for a supercell 12 Å wide. The electrons' smearing of 0.4 eV, with which the phonons were calculated, can hide a weak charge-density wave. For the sums over the Fermi surface, the phonons and their coupling were interpolated onto a much denser mesh.", "A transition temperature of zero means that none was found down to 0.1 K."], "caution": "Some of these results are doubtful; see the notes after them.", "structure": {"cell": {"a": 11.758}, "sites": [["Ti", "24e", 0.2938, 0, 0], ["Ni", "4a", 0, 0, 0], ["Ni", "24d", 0, 0.25, 0.25], ["Ga", "32f", 0.1231, 0.1231, 0.1231], ["Ga", "32f", 0.3496, 0.3496, 0.3496]], "relaxed_in": "r²SCAN", "starting_structure": "a calculated one from the Materials Project"}, "values": {"electron_phonon_coupling_lambda": 0.33, "lambda_by_the_element_that_moves": {"Ti": 0.08, "Ni": 0.08, "Ga": 0.18}, "three_lowest_branches_share_of_lambda_percent": 27, "most_strongly_coupled_share_of_the_zone_that_gives_half_of_lambda_percent": 46, "superconducting_temperature_K": 0.0, "superconducting_temperature_at_other_mu_star_K": {"0.10": 0.16, "0.16": 0}, "superconducting_temperature_anisotropic_K": 0.0, "sommerfeld_coefficient_with_phonon_enhancement_mJ_per_K2_per_mol_of_formula_units": 29, "states_of_both_spins_at_fermi_level_per_eV_per_atom": 0.32, "plasma_energy_eV": 2.0, "root_mean_square_fermi_speed_1e6_m_per_s": 0.25, "coupling_weighted_logarithmic_mean_phonon_energy_meV": 12, "coupling_weighted_root_mean_square_phonon_energy_meV": 15, "lambda_times_mean_square_phonon_energy_meV2": 78, "phonon_energy_below_which_half_of_lambda_lies_meV": 11, "highest_phonon_energy_meV": 39}, "ground_state": {"method": "r²SCAN", "program": "dft", "energy_above_hull_meV_per_atom": 36, "magnetic_order": "none"}, "notes_on_the_results": {"notes": ["With an eighth of the points on the mesh for the Fermi surface, λ comes out 1% higher. The full mesh's density of states is within 3% of the converged one. The phonons' own mesh wasn't refined. At q = (0.5, 0.5, 0.5) in the reciprocal axes of the cell that is given, where a distortion would double the primitive cell, the phonons are merely interpolated, so an instability there could be missed."]}, "run_times": {"this_property": ["r²SCAN single point (29 atoms, 3×3×3 k-mesh): 7 s on 4 vCPUs (AMD EPYC).", "r²SCAN single point (29 atoms, 6×6×6 k-mesh): 5 s on 16 vCPUs (AMD EPYC).", "r²SCAN relaxation (29 atoms, 5×5×5 k-mesh, 2 steps): 8 s on 16 vCPUs (AMD EPYC).", "r²SCAN DFPT electron–phonon coupling with its ground state, Boltzmann resistivity and Eliashberg equations (29 atoms, 108 k-points, 4-point q-mesh, 2,048-point fine k- and q-mesh): 1.7 h on 60 vCPUs (Intel Xeon).", "Together these used 103 vCPU-hours."]}}